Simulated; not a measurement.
{"formula": "Y2PdZn4Ga3", "space_group": "P-4m2", "property": "relaxed structure and formation energy", "method": {"name": "r²SCAN", "program": "dft", "known_error": "On alloys and other crystals with few anions or none in our tests, it missed measured formation enthalpies by 0.05 eV per atom and volumes by 1.5% on average. Its competing phases and elements may have used any of our builds. Put on one zero, their energies agreed within 0.13 meV per atom in nine of ten, but about one magnetic run in fifty ended in another state."}, "notes": ["A learned potential took the relaxation's first steps, and DFT finished it. No distortion of lower symmetry was looked for, except any that an order of spins or orbitals brings, so the crystal may be unstable against one.", "The hull is built from a list of measured and predicted phases of these elements, in the same method. Most of those were relaxed by a learned potential and then loosely by DFT, which in a few left the potential's cell as it was.", "In our tests the cohesive energies of 22 transition metals missed by 0.4 eV per atom on average, and a compound carries its elements' errors in proportion.", "The states at the Fermi level are averaged over about 0.1 eV.", "A label such as Zn1 counts that element's sites, in the structure's order.", "Our list of phases has no other structure of this formula, so none was compared."], "structure": {"cell": {"a": 4.111, "c": 10.603}, "sites": [["Y", "2g", 0, 0.5, 0.2505], ["Pd", "1a", 0, 0, 0], ["Zn", "1c", 0.5, 0.5, 0.5], ["Zn", "1d", 0, 0, 0.5], ["Zn", "2g", 0, 0.5, 0.863], ["Ga", "1b", 0.5, 0.5, 0], ["Ga", "2g", 0, 0.5, 0.6375]], "relaxed_in": "r²SCAN", "before_relaxation": {"source": "a calculated one from the Alexandria database", "space_group": "P-4m2", "cell": {"a": 4.141, "c": 10.738}, "sites": [["Y", "2g", 0, 0.5, 0.2524], ["Pd", "1a", 0, 0, 0], ["Zn", "1c", 0.5, 0.5, 0.5], ["Zn", "1d", 0, 0, 0.5], ["Zn", "2g", 0, 0.5, 0.8616], ["Ga", "1b", 0.5, 0.5, 0], ["Ga", "2g", 0, 0.5, 0.6375]]}}, "values": {"formation_energy_eV_per_atom": -0.538, "energy_above_hull_meV_per_atom": 53, "cohesive_energy_eV_per_atom": 3.21, "band_gap_eV": 0.0, "states_at_fermi_level_per_eV_per_atom": 0.42, "unenhanced_sommerfeld_coefficient_mJ_per_K2_per_mol_of_atoms": 0.99, "density_g_per_cm3": 7.0, "volume_Å3_per_atom": 17.92, "magnetic_order": "none", "dimensions_of_bonding": 3, "is_polar": false, "nearest_neighbours_Å": {"Zn–Ga": 2.39, "Pd–Zn": 2.52, "Y–Ga": 3.14}, "neighbours": {"Y": "6 Ga (4 at 3.14 and 2 at 3.36 Å), 8 Zn (4 at 3.15 and 4 at 3.35 Å) and 2 Pd at 3.36 Å", "Pd": "4 Zn at 2.52 Å, 4 Ga at 2.91 Å and 4 Y at 3.36 Å [distorted cuboctahedron]", "Zn1 and Zn2": "4 Ga at 2.52 Å, 4 Zn at 2.91 Å and 4 Y at 3.35 Å [distorted cuboctahedron]", "Zn3": "3 Ga (1 at 2.39 and 2 at 2.52 Å), 2 Pd at 2.52 Å and 4 Y at 3.15 Å", "Ga1": "4 Zn at 2.52 Å, 4 Pd at 2.91 Å and 4 Y at 3.36 Å [distorted cuboctahedron]", "Ga2": "5 Zn (1 at 2.39 and 4 at 2.52 Å) and 4 Y at 3.14 Å"}, "lowest_mixture_of_other_formulas": [{"formula": "Y3Zn4Ga4", "space_group": "Immm", "share_of_atoms": 0.55, "formation_energy_eV_per_atom": -0.614, "structure_is_by_analogy": true}, {"formula": "PdZn3", "space_group": "I4/mmm", "share_of_atoms": 0.24, "formation_energy_eV_per_atom": -0.376, "structure_is_from": "the Materials Project"}, {"formula": "YPdGa2", "space_group": "Cmcm", "share_of_atoms": 0.16, "formation_energy_eV_per_atom": -0.857, "structure_is_from": "the Materials Project"}, {"formula": "YZn2Ga2", "space_group": "I4/mmm", "share_of_atoms": 0.05, "formation_energy_eV_per_atom": -0.524, "structure_is_by_analogy": true}], "energy_above_that_mixture_meV_per_atom": 53}, "notes_on_the_results": {"notes": ["The formation energy is relative to hcp Y (ferromagnetic in r²SCAN, unlike the real metal; the moments lower that metal by about 40 meV per Y atom), fcc Pd (ferromagnetic in r²SCAN, unlike the real metal; the moments lower that metal by about 10 meV per Pd atom), hcp Zn and α-Ga.", "No lower state came from starting with parallel or opposed spins."]}, "run_times": {"relaxation_and_ground_state": ["The learned potential PET-MAD, first guess at the structure, which DFT may not use (10 atoms): 15 s on 4 vCPUs (AMD EPYC).", "r²SCAN single point, 8 runs (10 atoms): from 12 s (216 k-points, light settings) to 43 s (486 k-points) on 4 vCPUs (Intel Xeon), summing to 3.4 min.", "r²SCAN single point, 4 runs (20 atoms, spin-polarised, light settings): from 27 s to 45 s (both of those: 108 k-points) on 16 vCPUs (Intel Xeon), summing to 2.4 min.", "r²SCAN relaxation, 2 runs (10 atoms, 5 steps): 28 s (256 k-points) and 36 s (486 k-points) on 16 vCPUs (Intel Xeon).", "r²SCAN single point with band energies (10 atoms, 256 k-points, bands at 126 k-points): 15 s on 16 vCPUs (Intel Xeon).", "Together these used 74 vCPU-minutes."]}}